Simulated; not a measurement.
{"formula": "BaAgAuF6", "space_group": "C2", "property": "electronic permittivity and Born charges", "method": {"name": "HSE06 perturbation theory, with the ions held, on the structure from r²SCAN", "program": "dft", "known_error": "In our tests of HSE06 on 19 crystals without moments, the electronic permittivity was typically 2% from the measured one, and at worst 35% too low."}, "notes": ["The indices and the reflectance, at normal incidence, hold well below the gap and above the vibrations, and the polarisability is by Clausius and Mossotti's relation. A single permittivity is a mean over directions, and the single index and the reflectance follow from the mean electronic permittivity. The principal indices are listed lowest first, and the birefringence is their spread.", "Tensors have x along a and y in the plane of a and b, and a Born tensor is that of the atom at its site's listed position, with a row for each direction of the field. An element's sites are numbered in the structure's order.", "The structure's stability wasn't tested in HSE06.", "The values leave out spin–orbit coupling.", "The remaining notes are on the crystal's structure and ground state.", "r²SCAN puts Cu's and Ag's filled d levels too high, so such a compound's gap is typically 1 to 2 eV too narrow, and can close."], "caution": "Some of these results are doubtful; see the notes after them.", "values": {"electronic_permittivity": 2.93, "refractive_index": 1.71, "principal_refractive_indices": [1.625, 1.657, 1.843], "birefringence": 0.217, "reflectance_below_the_gap": 0.069, "electronic_polarisability_Å3_per_formula_unit": 14.5, "electronic_permittivity_tensor": [[3.39, 0, -0.07], [0, 2.64, 0], [-0.07, 0, 2.75]], "born_charges_e": [{"site": "Ag", "mean": 1.12, "tensor": [[1.21, 0, -0.19], [0, 0.62, 0], [0.01, 0, 1.54]]}, {"site": "Ba", "mean": 2.77, "tensor": [[2.74, 0, -0.18], [0, 2.37, 0], [0.14, 0, 3.22]]}, {"site": "Au", "mean": 2.23, "tensor": [[2.74, 0, -0.6], [0, 1.24, 0], [-0.03, 0, 2.69]]}, {"site": "F1", "mean": -1.24, "tensor": [[-1.18, -0.32, 0.1], [-0.31, -1.01, 0.06], [0.08, 0.08, -1.53]]}, {"site": "F2", "mean": -0.93, "tensor": [[-1.52, -0.09, 0.81], [-0.05, -0.52, 0.14], [0.36, 0.14, -0.76]]}, {"site": "F3", "mean": -0.89, "tensor": [[-0.64, 0.16, -0.43], [0.14, -0.59, 0.12], [-0.5, 0.21, -1.43]]}]}, "structure": {"cell": {"a": 8.049, "b": 5.783, "c": 7.74, "beta": 120.33}, "sites": [["Ag", "2a", 0, 0, 0], ["Ba", "2b", 0, 0.7014, 0.5], ["Au", "2a", 0, 0.5026, 0], ["F", "4c", 0.134, 0.9891, 0.3207], ["F", "4c", 0.1599, 0.5063, 0.8777], ["F", "4c", 0.2217, 0.5043, 0.2668]], "relaxed_in": "r²SCAN", "starting_structure": "a calculated one from the Alexandria database"}, "ground_state": {"method": "r²SCAN", "program": "dft", "energy_above_hull_meV_per_atom": 73, "magnetic_order": "none"}, "notes_on_the_results": {"notes": ["Where the gap without exact exchange is narrow or closed, as it is here, HSE06's electronic permittivity can be far off.", "The remaining notes are on the crystal's structure and ground state.", "The crystal's relaxation began in space group P1 with 9 atoms in the primitive cell, and ended within 0.03 Å of the higher symmetry of space group C2."]}, "run_times": {"this_property": ["HSE06 single point (9 atoms, 60 k-points): 47 s on 16 vCPUs (Intel Xeon).", "HSE06 DFPT permittivity and Born charges with their ground state (9 atoms, 60 k-points, further k-points of its own for the field's response): 2.3 min on 16 vCPUs (AMD EPYC).", "Together these used 49 vCPU-minutes."]}}